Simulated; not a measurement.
{"formula": "RbFeNbS3", "space_group": "P2_1/m", "property": "magnetic ground state among collinear orders", "method": {"name": "r²SCAN", "program": "dft", "known_error": "On insulators without a U in our tests, it told rightly whether a magnet has a net moment or is an antiferromagnet in 124 of 135, missed measured ordered moments by 0.4 μB on average, and gave an order to 9 of 22 that really have none. Its competing phases and elements may have used any of our builds. Put on one zero, their energies agreed within 0.13 meV per atom in nine of ten, but about one magnetic run in fifty ended in another state."}, "notes": ["The moments are spins alone, and a site's is that within a sphere whose radius is about 0.4 of its atom's shortest bond.", "A label such as S2 counts that element's sites, in the structure's order.", "r²SCAN's large moments can open a gap in a chalcogenide or pnictide of Fe, Co or Ni that is really a metal, as FeSe is, though a real gap may also be over twice as wide.", "r²SCAN puts the magnetic metals Cr, Fe and Co too low in energy beside many of their compounds, so this crystal's energy above the hull may be too high."], "caution": "Some of these results are doubtful; see the notes after them.", "structure": {"cell": {"a": 8.671, "b": 3.571, "c": 9.575, "beta": 117.38}, "sites": [["Rb", "2e", 0.011, 0.25, 0.2543], ["Fe", "2e", 0.5215, 0.25, 0.6068], ["Nb", "2e", 0.474, 0.25, 0.1728], ["S", "2e", 0.3403, 0.25, 0.8673], ["S", "2e", 0.6785, 0.25, 0.4573], ["S", "2e", 0.7402, 0.25, 0.8568]], "relaxed_in": "r²SCAN", "starting_structure": "a calculated one from the Open Quantum Materials Database"}, "values": {"magnetic_order": "antiferromagnetic", "kind_of_order_is_decided_in_this_method": false, "net_moment_μB_per_formula_unit": 0.0, "site_moments_μB": {"Fe": [2.76, -2.76], "Nb": [0.58, -0.58], "S2": [0.07, -0.07]}, "list_of_orders": [{"order": "the ground state's order (spins opposed in none of the Fe–Fe pairs at 2.61 Å, none at 7.91 Å and all at 8.44 Å)", "energy_meV_per_magnetic_atom": -0.2}, {"order": "parallel spins on Fe with Nb opposed", "energy_meV_per_magnetic_atom": 0}, {"order": "spins opposed in none of the Fe–Fe pairs at 2.61 Å, all at 7.91 Å and none at 8.44 Å", "energy_meV_per_magnetic_atom": 1.4}, {"order": "spins opposed in none of the Fe–Fe pairs at 2.61 Å, all at 7.91 Å and all at 8.44 Å", "energy_meV_per_magnetic_atom": 1.6}, {"order": "spins opposed in all of the Fe–Fe pairs at 2.61 Å, all at 7.91 Å and none at 8.44 Å", "energy_meV_per_magnetic_atom": 92}]}, "ground_state": {"method": "r²SCAN", "program": "dft", "energy_above_hull_meV_per_atom": 35}, "notes_on_the_results": {"notes": ["By their coarse meshes of k-points, the list's energies can be several meV off.", "The magnetic order is undecided, since the lowest states are too close to rank with confidence. One of them has a net moment of 2.0 μB per formula unit, and the values are for another. Spins are parallel out to 2.61 Å, and opposed in all of the Fe–Nb pairs at 2.75 Å and in none of the Fe–Fe pairs at 3.57 Å. The spins form (102) layers 1.4 to 1.8 Å apart, two up and two down.", "This is the lowest state found from 12 collinear starts. The list's distances and energies, per Fe or Nb atom, are from rougher runs with fewer k-points, on the structure relaxed from parallel spins. With the full k-points, and relaxed only where that promised a gain, this state lies 0.2 meV per Fe or Nb atom below the state whose large Fe spins are parallel. Relaxing this order promised next to no gain, so its structure is the one to which the parallel start relaxed. The list leaves out further states, from +56 up."]}}